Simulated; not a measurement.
{"title": "Diffusion of Ta through W₂C, by W vacancies", "series": ["Guests in W₂C, on the W site", "Ta in conducting carbides, on a metal's site"], "method": "Plane-wave PAW DFT in our DFT code, in a neutral periodic cell of the ideal crystal, of fixed size, at 0 K, with no zero-point energy or spin–orbit coupling. The learned potential PET-OMat-S 1.0 proposed starting structures, and gives none of the values. r²SCAN relaxed them with quicker settings: a 2×2×2 k-mesh, a smearing of 0.2 eV, coarser grids, larger cores for a host's late metals, and plane waves that fade out around 390 eV. r²SCAN's energies are single points at those structures, on a 6×6×6 mesh (interpolated from a coarser one) with that cutoff at 390 eV and a search for lower electronic and magnetic states, and are extrapolated from a smearing of 0.1 eV to none. PBEsol, RPBE and optB86b-vdW gave single points on the coarse mesh, with spin only where r²SCAN has moments and with those structures stretched to each one's own lattice, and take r²SCAN's correction for the mesh. Tantalum has 13 valence electrons.", "search": "The potential found 36 forms and tried 157 paths between them. r²SCAN then made 23 relaxations, screened the saddles that could matter by single points, and made 19 climbing-image elastic bands, from bent starts. No saddle's vibrations were calculated. The search allows one vacancy, within 5.3 Å of the guest, and at most one host atom on a wrong site, so it leaves out clusters of vacancies. This is diffusion through the perfect lattice, while in a real film grain boundaries are often much faster.", "definitions": "The migration barrier is the highest saddle of the lowest path found on which the guest can travel without end, over the defect's lowest form. The pair has to travel as a whole, so the vacancy must also get round the guest, or leave it and come back. A binding energy is positive where the two attract. The activation energies are the highest saddle over the lone guest on its site, with and without the cost of making the vacancy, and hold at low temperature while few guests are paired. But where a vacancy costs less than the binding energy, most guests on these sites are paired in equilibrium, so the one with equilibrium vacancies counts from the pair, and equals the migration barrier. Clusters aren't allowed for. A guest that prefers another sort of site has to pay that difference too. A removed host atom goes to a reservoir at either of two limits. Each is where the host meets that pure element (body-centred cubic W; diamond) or, if that comes first, where the other element's vacancies cost nothing. Each method has its own limits, which are named as in r²SCAN. These are outer bounds, which ignore antisites, the host's other compounds and any that the guest would form. A relaxation volume is by how much the defect would swell the crystal at a fixed shape (which the bulk modulus also assumes), and directions are on the conventional cell's three axes.", "known_errors": "Against measurements, the main method's activation energies with equilibrium vacancies, taken at a pure element's chemical potential or midway between the two and not at these records' narrower limits, were 51% off on average (2.25 eV, and at worst 101% too high, for Mo in MoSi₂) for 10 cases in TiC, ZrC, NbC, NiAl, MoSi₂, TiSi₂, CoSi₂ and TiN, and 9 were too high. That misses our mark for the values. The other functionals erred alike. The cell's size and the search's limits explain a part. The rest, which wasn't tested, is probably that real samples are off stoichiometry, and diffuse by clusters of defects or along boundaries. So diffusion in a real film may be many decades faster. The barrier wasn't checked apart from the other terms. In tests, a final mesh 1.6 times as dense moved 9 barriers by 0.01 eV on average (0.4% of their size, and 0.03 eV at most), and 21 vacancies' formation energies by 0.03 eV on average (1.4% of their size, and 0.13 eV at most). Cells of twice the size moved 14 barriers by 0.09 eV on average (3.0% of their size, and 0.39 eV at most), and 12 vacancies' formation energies by 0.07 eV on average (2.3% of their size, and 0.29 eV at most). VASP in our DFT code's place moved 7 barriers by 0.01 eV on average (0.3% of their size, and 0.02 eV at most), and 4 vacancies' formation energies by 0.01 eV on average (0.3% of their size, and 0.02 eV at most). The search can miss a lower path or form. Of 53 routes that a test searched again, twice as hard and with other potentials, 4 ended with a saddle or a resting form over 0.1 eV lower, and 2 with one that much higher, by up to 23% of the barrier. Binding energies are less sure in proportion. The denser mesh moved 7 of them by 0.03 eV on average (9% of their size, and 0.06 eV at most), and the larger cells moved 10 by 0.04 eV (10%, and 0.14 eV at most).", "host": {"name": "W₂C", "structure": "ε-Fe₂N type, a hexagonal metal with half its octahedral holes filled", "space_group": "P-31m (162)", "r²SCAN lattice constants, Å": [5.226, 5.226, 4.745], "r²SCAN bulk modulus, GPa": 352, "supercell": "108 sites, at least 11.48 Å from their images", "formation energy, eV per atom": {"r²SCAN": -0.03, "PBEsol": -0.08, "RPBE": -0.05, "optB86b-vdW": -0.07}, "r²SCAN mean Bader charges, e": {"W": 0.89, "C": -1.78}, "r²SCAN chemical potentials, in eV from the pure elements'": {"W-rich": {"W": 0.0, "C": -0.08}, "C-rich": {"W": -0.04, "C": 0.0}}}, "values": {"migration barrier, eV": {"r²SCAN": 3.07, "PBEsol": 3.13, "RPBE": 3.07, "optB86b-vdW": 3.01}, "vacancy's formation energy, eV": {"against pure W": {"r²SCAN": 1.42, "PBEsol": 1.89, "RPBE": 1.39, "optB86b-vdW": 1.73}, "W-rich": {"r²SCAN": 1.42, "PBEsol": 1.87, "RPBE": 1.37, "optB86b-vdW": 1.7}, "C-rich": {"r²SCAN": 1.38, "PBEsol": 1.76, "RPBE": 1.31, "optB86b-vdW": 1.63}}, "activation energy with equilibrium vacancies, eV": {"W-rich": {"r²SCAN": 4.44, "PBEsol": 4.96, "RPBE": 4.39, "optB86b-vdW": 4.67}, "C-rich": {"r²SCAN": 4.4, "PBEsol": 4.85, "RPBE": 4.34, "optB86b-vdW": 4.6}}, "binding energy of the lowest pair, eV": {"r²SCAN": 0.05, "PBEsol": 0.04, "RPBE": 0.05, "optB86b-vdW": 0.04}, "activation energy at a fixed concentration of vacancies, eV": {"r²SCAN": 3.02, "PBEsol": 3.09, "RPBE": 3.02, "optB86b-vdW": 2.97}, "r²SCAN binding energy of a pair 5.2 Å apart, partly with the quicker settings, eV": -0.01, "the path's highest hop that moves the guest": {"in which": "the guest moves 3.0 Å", "its top over the lowest pair, eV": {"r²SCAN": 2.55, "PBEsol": 2.63, "RPBE": 2.59, "optB86b-vdW": 2.53}}, "directions": "That barrier is for travel along [0 0 1] or any equivalent. A vacancy that goes further than 5.3 Å from the guest wasn't tried, and might open more directions at that barrier.", "migration barrier in all three dimensions (an upper bound), eV": {"r²SCAN": 3.13, "PBEsol": 3.22, "RPBE": 3.14, "optB86b-vdW": 3.06}, "agreement": "r²SCAN, PBEsol, RPBE and optB86b-vdW put the migration barrier from 3.01 to 3.13 eV, a spread of 4% of r²SCAN's value."}, "rates": {"about": "Each is log₁₀ of a rate in s⁻¹, as ν exp(−E/kT) with that functional's energy. ν is 2.9 THz, the frequency in a sine-shaped well of the limiting hop's r²SCAN height, length and mass. That leaves out the entropy and the number of equivalent hops, which can add two or more decades, and an error of 0.1 eV is 0.75 decades at 400 °C.", "one pair's passages over the highest saddle": {"100 °C": {"r²SCAN": -29.0, "PBEsol": -29.9, "RPBE": -29.0, "optB86b-vdW": -28.2}, "400 °C": {"r²SCAN": -10.5, "PBEsol": -11.0, "RPBE": -10.5, "optB86b-vdW": -10.1}, "800 °C": {"r²SCAN": -2.0, "PBEsol": -2.3, "RPBE": -2.0, "optB86b-vdW": -1.7}}}, "the lowest form, in r²SCAN": {"form": "The guest is on a site of W, 0.02 Å from its centre. Empty site: W (4.2 Å from the guest).", "guest's nearest atoms' distances, Å": {"C": [2.13, 2.14, 2.14]}, "guest's Bader charge, e": 1.4, "guest's Bader volume, Å³": 12.9, "guest's moment, μB": 0.0, "relaxation volume, Å³": -2.2, "atoms around the guest (x y z from it, Å)": "C -0.90 -1.56 1.14; C -0.87 1.53 -1.22; C 1.76 0.01 -1.22; W 0.87 1.51 2.33; W 0.85 -1.51 2.34; W -1.73 -0.02 2.34; W 0.88 1.53 -2.42; W 0.90 -1.49 -2.47; W -1.74 0.04 -2.47; W -2.61 1.52 -0.04; W 2.63 -1.50 -0.04; W 2.63 1.52 -0.02; W 0.00 3.04 -0.02; W -2.70 -1.55 0.02; W 0.01 -3.12 0.02"}, "the highest saddle, in r²SCAN": {"on a hop in which": "an atom of W moves 3.07 Å", "that atom's nearest atoms' distances, Å": {"C": [2.07, 2.16, 2.31, 2.38], "W": [2.59], "Ta": [2.66]}, "guest's nearest atoms' distances, Å": {"C": [2.11, 2.14, 2.21], "W": [2.66]}, "guest's Bader charge, e": 1.32, "guest's Bader volume, Å³": 12.4, "guest's moment, μB": 0.0, "relaxation volume, Å³": -1.4, "atoms around the guest (x y z from it, Å)": "C 1.64 -0.14 -1.32; C -1.00 1.30 -1.38; C -1.15 -1.68 0.85; W -2.02 -1.34 -1.09; W 0.75 1.40 2.27; W 0.63 -1.67 2.23; W 2.52 1.41 -0.11; W -0.14 2.91 -0.10; W -1.90 -0.23 2.20; W 0.77 1.40 -2.47; W 2.51 -1.69 -0.14; W 0.66 -1.64 -2.46; W -2.77 1.39 -0.25; W -0.10 -3.26 -0.07; C 1.61 2.89 1.07"}, "path": {"about": "Energies here are r²SCAN's with the quicker settings, over form A, which is the lowest with the final ones. These hops can be repeated without end, and each round advances the guest by 4.75 Å along [0 0 1] on average.", "forms": {"A": {"energy, eV": 0.0, "form": "The guest is on a site of W, 0.02 Å from its centre. Empty site: W (4.2 Å from the guest)."}, "B": {"energy, eV": 0.08, "form": "The guest is on a site of W, 0.04 Å from its centre. Empty site: W (3.0 Å from the guest)."}, "C": {"energy, eV": 0.14, "form": "The guest is on a site of W, 0.07 Å from its centre. Empty site: W (3.0 Å from the guest)."}, "D": {"energy, eV": 0.07, "form": "The guest is on a site of W, 0.1 Å from its centre. Empty site: W (2.8 Å from the guest)."}}, "hops": [{"from": "A", "to": "B", "in which": "an atom of W moves 3.02 Å", "top, eV": 2.77}, {"from": "B", "to": "C", "in which": "an atom of W moves 3.07 Å", "top, eV": 3.04}, {"from": "C", "to": "C", "in which": "the guest moves 3.0 Å", "top, eV": 2.51}, {"from": "C", "to": "B", "in which": "an atom of W moves 3.07 Å", "top, eV": 3.04}, {"from": "B", "to": "D", "in which": "an atom of W moves 2.79 Å", "top, eV": 2.2}, {"from": "D", "to": "D", "in which": "the guest moves 2.72 Å", "top, eV": 2.2}, {"from": "D", "to": "B", "in which": "an atom of W moves 2.79 Å", "top, eV": 2.2}, {"from": "B", "to": "A", "in which": "an atom of W moves 3.02 Å", "top, eV": 2.77}]}, "run_times": ["r²SCAN relaxation of the perfect supercell, in our DFT code (108 atoms): 67 s on 16 vCPUs (AMD EPYC).", "r²SCAN single points at the full cutoff, on the fine mesh with a search for lower electronic states, and on the coarse mesh, in our DFT code, 10 runs (107 to 108 atoms): 260 to 923 s each on 32 vCPUs (AMD EPYC, AMD EPYC 9755, Intel Xeon).", "single points in PBEsol, RPBE, optB86b-vdW, in our DFT code, 4 runs (107 to 108 atoms): 149 to 1,123 s each on 8 vCPUs (AMD EPYC, AMD EPYC 9755, Intel Xeon).", "relaxations of a reference crystal or molecule in each functional, in our DFT code, 8 runs (1 to 9 atoms): 4 to 70 s each on 8 vCPUs (AMD EPYC).", "a search for forms and paths with the learned potential PET-OMat-S 1.0, which only proposes structures (107 atoms): 1,761 s on 8 vCPUs (AMD EPYC).", "a stretch of the search for the lowest path, which is many r²SCAN relaxations and elastic bands, in our DFT code, 6 runs (107 atoms): 254 to 3,499 s each on 16 vCPUs (AMD EPYC, Intel Xeon).", "a search for single sites' forms with the learned potential PET-OMat-S 1.0, which only proposes structures, 2 runs (107 to 108 atoms): 59 to 412 s each on 4 vCPUs (AMD EPYC, Intel Xeon).", "r²SCAN relaxations of one site, in our DFT code, 2 runs (107 to 108 atoms): 563 to 577 s each on 8 vCPUs (AMD EPYC, Intel Xeon)."]}